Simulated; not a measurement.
{"formula": "Ge4Se3S", "space_group": "Pmn2_1", "property": "vacancy", "of": {"defect": "Se vacancy", "charge": 0}, "method": {"name": "r²SCAN supercell, relaxed in a fixed cell", "program": "dft", "known_error": "In 25 pure metals the vacancy's energy was 0.3 eV from the measured one on average and up to 1.1 eV off, and five vacancies other than O's in compounds with a gap were 0.2 to 1.1 eV too low; no alloy or metallic compound was checked, and of magnetic compounds only two oxides, whose O vacancies were 0.3 and 0.9 eV too high."}, "notes": ["Only the neutral defect was calculated, though in a crystal with a gap a charged one may cost less.", "An element's sites are numbered in the order in which the structure lists them."], "values": {"formation_energy_with_its_atom_put_in_its_element_eV": null, "element_as": null, "change_of_net_moment_muB": null}, "structure": {"cell": {"a": 11.241, "b": 5.733, "c": 5.728}, "sites": [["Ge", "2a", 0, 0.2075, 0], ["Ge", "2a", 0, 0.7789, 0.5245], ["Ge", "4b", 0.2488, 0.7232, 0.0049], ["Se", "2a", 0, 0.2253, 0.4562], ["Se", "4b", 0.2499, 0.2704, 0.9542], ["S", "2a", 0, 0.7882, 0.9498]], "relaxed_in": "r²SCAN", "starting_structure": "a calculated one from the Alexandria database"}, "ground_state": {"method": "r²SCAN", "program": "dft", "energy_above_hull_meV_per_atom": 94, "magnetic_order": "none"}, "notes_on_the_results": {"notes": ["Its energy isn't settled. Of the 41 atoms over 5.0 Å away, it moves 16 by more than the 0.5 Å that is allowed. The largest such move is Ge's 2.01 Å, so the supercell may be too small for it, or the crystal unstable. The crystal itself has a lower form, into which the defect lets it relax. With the atom put back, the supercell of 64 atoms relaxes to 28 meV per atom under the crystal, or 1.77 eV in all. There S has moved furthest, by 1.05 Å, and to within 0.1 Å the space group is P1. In a supercell of 64 atoms that repeats every 11.5 Å, the calculation gave 1.89 eV for the vacancy on Se2, against trigonal Se (space group P3_121). The vacancy is set against the supercell relaxed without it, which lies 1.77 eV under the undistorted crystal. A lone vacancy's energy in this crystal may be very different, so nothing here counts as a value. A learned potential (PET-OMat) gave DFT its first guess.", "The remaining notes are on the crystal's structure and ground state.", "At its size, the gap in r²SCAN is typically 20 to 40% too narrow, by our tests, and can be under half the real one."]}, "run_times": {"this_property": ["The learned potential PET-OMat, relaxations of a supercell with a vacancy (63 atoms, 2 defect positions): 35 s on 16 vCPUs (AMD EPYC).", "r²SCAN relaxation in a fixed cell, 5 runs (4 k-points): from 42 s (63 atoms, 8 steps) to 1.7 min (63 atoms, 19 steps) on 16 vCPUs (AMD EPYC), summing to 6.1 min.", "r²SCAN single point, 11 runs: from 20 s (63 atoms, 4 k-points) to 89 s (63 atoms, 3×3×3 k-mesh) on 16 vCPUs, summing to 8.6 min.", "r²SCAN single point, 3 runs: from 14 s (16 atoms, 16 k-points) to 51 s (63 atoms, 4 k-points) on 4 vCPUs (AMD EPYC), summing to 94 s.", "Together these used 4.2 vCPU-hours.", "Its runs, timed or not, include those on the perfect crystal, but not any shared ones behind its element's energy."]}}